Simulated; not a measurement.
{"step": "SiI3* → SiI2* + I*", "face": "IrSi(011)", "about": "Part of a network of reactions for the thermal atomic layer deposition of IrSi on itself. The slab was cut from the crystal at rev-vdW-DF2's lattice (a = 5.556, b = 3.295, c = 6.265 Å), and is 7.4 Å thick, with its lowest 50% of atoms held and Si outermost. In rev-vdW-DF2 it had the lowest surface energy, by only 1 to 3%, of 38 endings of 9 low-index faces that aren't polar, each in its smallest cell, at chemical potentials midway between those of the film's equilibria with its two neighbouring solids. In rev-vdW-DF2's tests of this slab with Cl, CO and an adatom, a finer k-mesh than the energies' moved an energy of adsorption by up to 0.03 eV (1.6%), and more held layers by 0.07 eV (4.1%), where the percentages are of those energies' mean size.", "method": "Plane-wave PAW DFT in our DFT code. rev-vdW-DF2 made the structures and vibrations, from starts that learned potentials proposed, and r²SCAN+rVV10, optB88-vdW and RPBE are single points on those structures. optB88-vdW is close kin to rev-vdW-DF2, so their agreement shows little, and RPBE has no dispersion, so it binds large fragments too weakly. A star marks what is adsorbed. Each fragment is alone in its cell on a clean face, where a film that grows is crowded and rough. Energies are electronic, with no zero-point energy unless they say so. The slab is Ir48Si48, with its lowest 48 atoms held, in a cell of 1.57 nm² by 25 Å, with a dipole correction. Its k-mesh is 2×2 shifted for structures and 2×2 shifted for energies, which are extrapolated from a Gaussian smearing of 0.2 eV. Each energy had a search for lower electronic states. rev-vdW-DF2's also tested for a magnet, and the other methods have spin only where it found one. Wavenumbers are with the slab held still, so by the reduced mass the stretch of a bond to one of its atoms is too low, by up to about half where that atom is much the lighter. Reactants and products are each at their lowest found, and apart, from runs that aren't among those timed here. Atoms count as bonded within 1.22 times the sum of their covalent radii plus 0.1 Å, and hollows of different stacking aren't told apart.", "search": "The learned potential PET-MAD began 18 scans and 40 guesses with the bonds half made, and refined the lowest, which it also tried at 24 other places. Another learned potential climbed from 32 copies of the lowest tops. DFT tried 3 of the lowest paths, and a lower one may exist. Moves between sites and conformers are taken to be faster than the step. One calculator jumped between all these structures, which is the likely cause of any warning on its trajectory's energy.", "known_errors": ["Against 15 barriers of small molecules on Ru, Rh, Ir and NiAl, derived from measurements (three are those of functionals that match molecular beams, one of them RPBE), the mean absolute error was 0.41 eV (46% of the mean size) in rev-vdW-DF2, 0.50 (55%) in r²SCAN+rVV10, 0.35 (39%) in optB88-vdW and 0.16 (18%) in RPBE. On average rev-vdW-DF2 put the 7 from the gas 0.56 eV (77%) too low, the 5 splittings on the surface 0.29 eV (31%) too low and the 3 recombinations 0.28 eV (22%) too high. In rev-vdW-DF2, 29 differences between them of over 0.2 eV (0.87 on average) were 58% off, and 86% had the right sign. So rev-vdW-DF2 missed our pass mark (0.2 eV and 25%, with differences under 50% off and 85% right in sign). RPBE met it. Trends between faces are barely tested. No measured case had a halogen, a precursor or a large ligand, or was on Mo or a silicide.", "A random 162 steps were searched again on PET-MAD alone, about three times as hard and from another seed. In rev-vdW-DF2 its top was over 0.1 eV lower (about 14% of a typical barrier) in 24, and that much higher in 11. Only 10 of the lower ones were converged saddles that lead to the products, and those were at most 0.5 eV lower.", "As a test of the program alone, VASP made r²SCAN+rVV10 single points on the same structures for 1099 steps of smaller fragments without spin. Its barriers differed from our DFT code's by a mean 0.004 eV (0.6% of their mean size), and by at most 0.03."], "outcome": "The top is a saddle that was converged on DFT's forces, with a negative curvature along its mode. DFT relaxations from its two sides gave the structures before and after it. Those could stop at 0.05 eV/Å, so either may be a shelf and no true minimum.", "top_above_the_reactants_eV": {"rev-vdW-DF2": 0.0, "r²SCAN+rVV10": 0.01, "optB88-vdW": -0.01, "RPBE": 0.0, "range": "0.02 eV, of values near zero (0.02 eV without RPBE)"}, "reaction_energy_eV": {"rev-vdW-DF2": -0.77, "r²SCAN+rVV10": -0.89, "optB88-vdW": -0.79, "RPBE": -0.89, "range": "0.12 eV, 14% of their mean size (0.12 eV without RPBE)", "signs": "agree"}, "rates": {"about": "By transition-state theory, at kT/h over the highest in free energy of the top and the two sides, with no tunnelling, diffusion or count of equivalent paths. Where two fragments meet, a constant is per site, and is to be multiplied by both coverages. The adsorbate's atoms vibrate harmonically on a rigid slab, with imaginary modes and those under 50 cm⁻¹ raised to that, which understates the entropy of what is loosely bound.", "°C": [200, 300, 400], "forward": {"rev-vdW-DF2_zero_point_change_to_the_top_eV": 0.0, "rev-vdW-DF2_prefactor_over_the_top_at_300_°C_per_s": "1.7e+12", "log10_rate_constant_per_s": {"rev-vdW-DF2": [12.3, 12.3, 12.3], "r²SCAN+rVV10": [12.2, 12.2, 12.2], "optB88-vdW": [12.3, 12.3, 12.3], "RPBE": [12.3, 12.3, 12.3], "range": [0.1, 0.1, 0.1], "range_without_RPBE": [0.1, 0.1, 0.1]}}, "backward": {"rev-vdW-DF2_zero_point_change_to_the_top_eV": -0.02, "rev-vdW-DF2_prefactor_over_the_top_at_300_°C_per_s": "5.4e+12", "log10_rate_constant_per_s": {"rev-vdW-DF2": [4.7, 6.1, 7.1], "r²SCAN+rVV10": [3.3, 5.0, 6.1], "optB88-vdW": [4.5, 6.0, 7.0], "RPBE": [3.4, 5.0, 6.2], "range": [1.4, 1.1, 1.0], "range_without_RPBE": [1.4, 1.1, 1.0]}}}, "in_rev-vdW-DF2": {"apart": {"SiI3*": "I to 1 Si (×2); Si to 1 Ir", "I*": "I to 1 Si", "SiI2*": "Si to 2 Ir; I to 1 Si"}, "along_the_path": {"before": {"eV_against_the_top_on_the_structures_mesh": 0.0, "parting_Si2–I3_Å": 2.82, "bonded": "I to 1 Si (×2); Si to 1 Ir"}, "top": {"eV_against_the_top_on_the_structures_mesh": 0.0, "parting_Si2–I3_Å": 2.86, "bonded": "I to 1 Si (×2); Si to 1 Ir"}, "after": {"eV_against_the_top_on_the_structures_mesh": -0.83, "parting_Si2–I3_Å": 4.57, "bonded": "I to 1 Si (×2); Si to 2 Ir"}}, "at_the_top": {"bonds_to_the_slab_Å": {"I1–Si(s)": [2.76], "Si2–Ir(s)": [2.29], "I3–Si(s)": [2.69]}, "own_bonds_Å": {"I1–Si2": 2.71, "Si2–I3": 2.86, "Si2–I4": 2.52}, "bader_charge_e": 0.01, "bader_charges_e": {"I1": -0.3, "Si2": 1.06, "I3": -0.35, "I4": -0.4}, "work_function_eV": {"clean": 4.95, "with_it": 4.87}, "d_band_centre_of_the_bonded_atoms_when_clean_eV": -2.14, "largest_move_of_a_slab_atom_Å": 0.17, "wavenumbers_cm-1": "16 26 28 33 47 60 67 78 100 146 282 390", "structure_Å": "I1 0.00 0.00 2.66; Si2 2.49 0.11 1.61; I3 3.71 -2.17 2.83; I4 3.52 1.92 3.02; Si(s) -0.77 0.58 0.07; Ir(s) 3.12 -0.21 -0.57; Si(s) 3.92 -2.41 0.16"}}, "doubts": ["Some of these results are doubtful; see the notes after them."], "notes_on_the_results": {"doubts": ["On a rigid slab the saddle has no imaginary mode, so its lowest one is left out of the rates."]}, "run_times": ["a search for a fragment's poses with the learned potential PET-MAD (100 atoms): 1,010 s on 16 vCPUs (Intel Xeon).", "a search for a step's saddles with the learned potential PET-MAD (100 atoms): 838 s on 16 vCPUs (AMD EPYC).", "rev-vdW-DF2 search for a saddle and its ends in our DFT code, with the learned potential PET-MAD choosing the steps, 2 runs (100 atoms): 1,520 to 4,292 s each on 16 vCPUs (AMD EPYC, Intel Xeon).", "rev-vdW-DF2 relaxation of a slab in our DFT code (96 atoms): 55 s on 16 vCPUs (AMD EPYC).", "rev-vdW-DF2 single point on a slab in our DFT code, with a search for lower electronic states, 3 runs (96 to 100 atoms): 29 to 266 s each on 16 vCPUs (AMD EPYC).", "r²SCAN+rVV10 single point on a slab in our DFT code, with a search for lower electronic states, 2 runs (96 to 100 atoms): 116 to 170 s each on 16 vCPUs (AMD EPYC).", "optB88-vdW single point on a slab in our DFT code, with a search for lower electronic states, 2 runs (96 to 100 atoms): 31 to 145 s each on 16 vCPUs (AMD EPYC, Intel Xeon).", "RPBE single point on a slab in our DFT code, with a search for lower electronic states, 2 runs (96 to 100 atoms): 21 to 34 s each on 16 vCPUs (AMD EPYC).", "searches for saddles and their ends with a learned potential, and not DFT (100 atoms): 14 s on one shared H100.", "rev-vdW-DF2 force constants of an adsorbate by finite differences in our DFT code (100 atoms): 498 s on 16 vCPUs (AMD EPYC)."]}